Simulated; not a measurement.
{"formula": "BaLaZnNbO6", "space_group": "P1", "property": "band gap", "method": {"name": "HSE06, without phonons or spin–orbit coupling, but for the values that name the coupling", "program": "dft"}, "notes": ["HSE06's band edges were sought on its k-mesh, at points where the ground state's bands lie at or near their edges, and where its own levels pointed to a narrower gap. So a place that symmetry doesn't fix is usually taken from those bands, and is only rough.", "Coordinates of k are in the reciprocal axes of the conventional cell."], "structure": {"cell": {"a": 5.718, "b": 5.698, "c": 5.699, "alpha": 90.37, "beta": 119.58, "gamma": 119.59}, "sites": [["Ba", "1a", 0, 0, 0], ["La", "1a", 0.0017, 0.5115, 0.4882], ["Zn", "1a", 0.501, 0.252, 0.7488], ["Nb", "1a", 0.5011, 0.7489, 0.2511], ["O", "1a", 0.0156, 0.5226, 0.0445], ["O", "1a", 0.464, 0.537, 0.5268], ["O", "1a", 0.4663, 0.9262, 0.951], ["O", "1a", 0.5001, 0.4632, 0.0548], ["O", "1a", 0.5777, 0.079, 0.4828], ["O", "1a", 0.9879, 0.955, 0.4862]], "relaxed_in": "r²SCAN", "starting_structure": "a calculated one from the Alexandria database"}, "values": {"band_gap_eV": 4.85, "gap_type": "indirect, but nearly direct", "valence_top_at": "zone-boundary point k = (0.5, 0, −0.5)", "conduction_bottom_at": "near k = (−0.49, 0.35, 0.5)", "least_direct_gap_eV": 4.88, "least_direct_gap_at": "zone-boundary point k = (0.5, 0, −0.5)", "band_gap_with_spin_orbit_eV": 4.84}, "ground_state": {"method": "r²SCAN", "program": "dft", "energy_above_hull_meV_per_atom": 42, "band_gap_eV": 3.64, "magnetic_order": "none"}, "notes_on_the_results": {"notes": ["The gap with spin–orbit coupling is HSE06's, less the 0.01 eV that the coupling takes from the gap in r²SCAN on this structure."], "on_the_method": {"known_error": "In our tests on 35 oxides of early transition metals to which it gave over 4 eV, HSE06's gap was always wider than the measured one, mostly an edge of absorption, by 1.0 eV on average."}}, "run_times": {"this_property": ["HSE06 single point with band energies (10 atoms, 48 k-points, bands at 7 k-points): 18 s on 16 vCPUs (AMD EPYC).", "r²SCAN+SOC single point with band energies (10 atoms, 4×4×4 k-mesh, with a search for the band edges over many further k-points): 27 s on 16 vCPUs (AMD EPYC).", "Together these used 12 vCPU-minutes.", "Of these, the runs added for a study of the band edges with spin–orbit coupling (methods run: r²SCAN+SOC) used 7.2 vCPU-minutes.", "A calculation may also rest on runs that weren't added for it."]}}